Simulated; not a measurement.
{"material": "amorphous SiO₂/largely crystalline HfO₂ with an oxide layer of 50% Ac and 50% Tl, at 3.6×10¹⁴ cations/cm²", "family": "thinner and thicker dipole layers between amorphous silica and largely crystalline hafnia", "design": {"dopant": "Ac", "codopant": "Tl", "share": 50, "cations": 4}, "added_cations_1e14_per_cm2": {"Ac": 1.81, "Tl": 1.81}, "method": "Learned potentials made this structure. NEP89 quenched the two films, and PET-MAD relaxed them, and then, with every mass set to 25 u, melted the middle of the stack at 5000 K, held it at 3200 K for 4.5 ps, cooled it to 1400 K in 9 ps and then to 100 K, and relaxed it. r²SCAN at 500 eV (PAW, Γ point, dipole correction) then relaxed it for up to 12 steps, towards 0.12 eV/Å. Atoms tagged 0 stayed where the potentials put them, and those tagged 2 moved as one body. The undoped stacks' and crystalline oxides' values were calculated beforehand in the DFT code, with the same PAW files. A threshold shift is the vacuum step of a blank, which is the same stack with a layer of HfO₂, less this stack's. The blank's layer has as many cations as this one. What HSE06 adds to the blank is taken from a blank with eight. No cell was tested for whether bonds still join the silica to the hafnia.", "check_against_measurements": "At this dose the method failed its check. With La, Al and Y, mean shifts from the blank were 0.165 V off, where predicting no shift gives 0.166, though the three came out in the measured order. From the stack with no layer, which wasn't the check's zero, they were 0.05 V off. The measured values were interpolated or scaled from other doses, and the other elements and quantities are unchecked at this one. No measured shift was compared for Ac. No measured shift was compared for Tl.", "limits": "There is no silicon channel, gate metal or fixed charge, and the layer was put at the interface by hand. The potentials have no explicit long-range electrostatics. PET-MAD's energies favour large dipoles more than r²SCAN's do, so it probably exaggerates differences between layers. The slab's free faces can set its gap. The melt's height is fixed by an assumed volume for each oxide, which the added thickness mostly repeats.", "note": "This is one small glass. Its step scatters from glass to glass by 0.6 to 1.2 V, depending on the layer, so only the mean of many is a prediction. A state's shares are as the DFT code divides it among the atoms, and another division would give other shares.", "zero_of_the_shifts": "The blank only adds HfO₂ to HfO₂, which should shift nothing, yet its vacuum step lies 0.21 ± 0.05 V from that of the stack with no layer, for an unknown cause. So the zero of these shifts is unsure by about that much, and those from the blank were mostly more negative than the measured ones.", "threshold_shift_of_all_cells_V": {"mean": -0.551, "standard_error": 0.073, "cells": 127, "mean_from_the_stack_with_no_layer": -0.332}, "r2SCAN": {"vacuum_step_hafnia_less_silica_eV": -0.664, "slab_gap_eV": 3.654, "highest_filled_state_shares": {"O": 0.9, "Si": 0.01, "Hf": 0.03, "Tl": 0.0, "Ac": 0.06}, "lowest_empty_state_shares": {"O": 0.37, "Si": 0.03, "Hf": 0.04, "Tl": 0.56, "Ac": 0.01}, "threshold_shift_V": -0.665, "largest_force_left_eV_per_angstrom": 0.087, "dopants": {"Ac": {"effective_coordination_number": 4.28, "oxygen_bond_angstrom": 2.429, "share_of_its_oxygens_on_Si": 0.3, "share_of_its_oxygens_on_Hf": 0.7}, "Tl": {"effective_coordination_number": 3.09, "oxygen_bond_angstrom": 2.649, "share_of_its_oxygens_on_Si": 0.57, "share_of_its_oxygens_on_Hf": 0.43}}, "Si_O_Si_bridges": 46, "oxygens_on_one_Si": 4, "O_O_bonds": 0}, "structure_from_the_learned_potentials": {"cell_angstrom": [10.5, 10.5, 28.0], "elements": "O Si O O Si O O O Si O O O Si Si O O Si O O Si Si Si O O O O O O O Si Si O O Si O Si Si O Si O O O O O O O Si O O Si O Si O Si O Si O O O Si O O O Si O O Si Si O O O O O O Hf O O Hf O Hf O Hf O O Hf O O O O O O Hf O O Hf Hf O O Hf O Hf O O O O O O Hf Hf Hf O Hf O Hf Hf O Hf O O O O Hf O O O Hf Hf O O Hf O O O Hf O O Hf O O O Hf O O O Tl O Ac O O Ac O Tl", "tags": "11101001111001111000000001101101110011010000100011111010011010010000101122212222121121212211212111112211211111222112112211221221122212111222122111111111", "positions_angstrom": [[8.904, 8.584, 12.93], [2.136, 8.273, 11.366], [5.914, 6.074, 9.123], [5.727, 4.44, 7.277], [5.998, 8.311, 10.936], [9.86, 3.636, 5.877], [4.069, 10.345, 7.616], [7.409, 7.786, 10.292], [0.568, 1.666, 11.802], [6.765, 3.769, 9.568], [0.43, 3.247, 12.122], [3.89, 1.062, 5.274], [5.192, 7.603, 6.062], [6.038, 0.956, 10.878], [0.858, 5.04, 10.127], [3.194, 5.841, 9.216], [1.587, 6.212, 9.265], [2.062, 2.992, 5.626], [9.553, 6.292, 6.035], [6.739, 4.906, 8.435], [4.602, 10.347, 6.071], [10.162, 10.208, 6.503], [0.714, 2.523, 7.814], [4.682, 3.587, 5.189], [3.867, 2.398, 7.532], [8.14, 5.013, 13.484], [0.88, 8.872, 12.214], [0.279, 1.008, 5.706], [8.866, 2.19, 9.121], [8.455, 8.61, 9.357], [3.622, 2.554, 5.912], [1.551, 7.688, 9.972], [4.694, 1.267, 11.788], [9.834, 9.45, 11.988], [6.201, 0.14, 6.238], [4.479, 6.776, 8.905], [4.242, 7.236, 13.219], [0.595, 1.451, 10.215], [4.22, 1.172, 8.558], [3.11, 1.173, 9.736], [7.399, 4.626, 5.301], [4.439, 8.884, 5.364], [8.222, 4.952, 7.748], [5.248, 6.187, 5.267], [5.645, 1.226, 9.314], [1.017, 6.368, 7.743], [5.783, 4.693, 5.685], [9.318, 7.638, 8.371], [2.976, 7.104, 12.089], [10.36, 4.664, 11.421], [3.117, 9.588, 11.32], [3.259, 0.689, 11.267], [10.046, 0.557, 12.402], [8.778, 4.847, 6.202], [6.311, 9.9, 11.109], [7.301, 9.563, 6.741], [8.658, 9.953, 5.962], [2.107, 1.274, 12.279], [5.603, 7.657, 12.348], [10.303, 7.266, 7.127], [7.282, 1.93, 11.255], [10.142, 0.188, 8.057], [4.367, 7.405, 7.432], [8.004, 2.996, 10.228], [7.586, 9.566, 8.344], [0.325, 8.695, 6.473], [10.347, 1.604, 8.825], [0.586, 2.57, 6.198], [8.936, 4.135, 10.861], [6.732, 8.081, 6.338], [9.412, 9.406, 10.411], [4.722, 8.024, 9.932], [8.819, 9.419, 20.796], [5.32, 6.696, 20.996], [1.82, 8.17, 22.381], [1.218, 7.532, 17.969], [3.562, 1.774, 22.805], [0.066, 0.334, 21.275], [5.313, 4.166, 20.799], [0.066, 5.582, 21.282], [3.765, 8.364, 14.231], [5.322, 8.169, 22.386], [3.546, 5.322, 19.201], [7.508, 6.921, 15.226], [7.068, 0.332, 21.282], [6.759, 8.357, 18.062], [7.065, 1.772, 22.81], [8.752, 5.108, 16.996], [0.07, 9.465, 22.748], [1.818, 6.695, 20.993], [4.472, 5.699, 13.652], [8.663, 4.054, 18.687], [1.816, 1.446, 20.989], [6.799, 3.004, 18.489], [8.814, 2.918, 22.386], [2.084, 9.048, 18.713], [3.539, 0.24, 19.176], [9.198, 2.354, 17.808], [7.228, 1.438, 17.242], [9.104, 7.5, 17.905], [1.814, 2.918, 22.382], [7.073, 9.465, 22.758], [5.34, 0.473, 17.261], [0.405, 1.095, 15.334], [3.569, 7.026, 22.805], [3.858, 8.228, 18.487], [3.912, 3.193, 17.847], [5.311, 4.448, 18.593], [0.087, 0.984, 17.221], [7.322, 6.658, 17.134], [0.066, 1.771, 22.806], [3.567, 5.582, 21.28], [8.818, 6.696, 20.994], [3.443, 1.332, 17.283], [1.997, 4.114, 18.578], [8.816, 1.449, 20.993], [0.085, 6.264, 17.036], [0.044, 10.226, 19.02], [3.572, 9.468, 22.757], [0.071, 7.023, 22.81], [8.719, 10.445, 17.034], [8.665, 9.28, 18.657], [5.325, 9.416, 20.8], [5.318, 1.445, 20.996], [7.123, 5.495, 19.152], [8.82, 8.169, 22.383], [7.067, 5.581, 21.284], [0.061, 4.985, 19.059], [10.378, 5.921, 12.365], [3.567, 0.332, 21.279], [7.057, 4.214, 22.76], [1.824, 9.417, 20.796], [6.924, 2.324, 15.61], [5.314, 2.92, 22.385], [7.132, 0.131, 19.203], [1.965, 10.226, 17.066], [5.28, 9.531, 18.709], [8.808, 4.168, 20.802], [7.071, 7.022, 22.811], [1.814, 4.167, 20.799], [9.037, 6.723, 13.81], [0.059, 4.214, 22.756], [3.562, 4.217, 22.757], [1.562, 2.215, 17.984], [1.695, 3.45, 14.79], [10.456, 6.858, 15.174], [2.098, 10.033, 14.604], [1.53, 4.864, 16.849], [5.757, 5.366, 16.889], [6.35, 4.379, 14.619], [3.326, 1.387, 15.349], [3.476, 4.37, 11.828]]}, "structure_after_r2SCAN": {"cell_angstrom": [10.5, 10.5, 28.0], "elements": "O Si O O Si O O O Si O O O Si Si O O Si O O Si Si Si O O O O O O O Si Si O O Si O Si Si O Si O O O O O O O Si O O Si O Si O Si O Si O O O Si O O O Si O O Si Si O O O O O O Hf O O Hf O Hf O Hf O O Hf O O O O O O Hf O O Hf Hf O O Hf O Hf O O O O O O Hf Hf Hf O Hf O Hf Hf O Hf O O O O Hf O O O Hf Hf O O Hf O O O Hf O O Hf O O O Hf O O O Tl O Ac O O Ac O Tl", "tags": "11101001111001111000000001101101110011010000100011111010011010010000101122212222121121212211212111112211211111222112112211221221122212111222122111111111", "positions_angstrom": [[8.95, 8.574, 12.977], [2.161, 8.27, 11.405], [5.92, 6.082, 9.105], [5.727, 4.44, 7.277], [6.016, 8.309, 10.92], [9.86, 3.636, 5.877], [4.069, 10.345, 7.616], [7.419, 7.772, 10.277], [0.578, 1.671, 11.817], [6.777, 3.778, 9.574], [0.445, 3.248, 12.145], [3.89, 1.062, 5.274], [5.192, 7.603, 6.062], [6.052, 0.952, 10.855], [0.844, 5.038, 10.114], [3.197, 5.835, 9.2], [1.592, 6.208, 9.273], [2.062, 2.992, 5.626], [9.553, 6.292, 6.035], [6.739, 4.906, 8.435], [4.602, 10.347, 6.071], [10.162, 10.208, 6.503], [0.714, 2.523, 7.814], [4.682, 3.587, 5.189], [3.867, 2.398, 7.532], [8.239, 5.085, 13.548], [0.91, 8.881, 12.24], [0.279, 1.008, 5.706], [8.87, 2.21, 9.093], [8.467, 8.616, 9.366], [3.622, 2.554, 5.912], [1.584, 7.671, 10.009], [4.708, 1.254, 11.764], [9.862, 9.444, 12.022], [6.201, 0.14, 6.238], [4.479, 6.776, 8.905], [4.312, 7.268, 13.251], [0.58, 1.457, 10.225], [4.22, 1.172, 8.558], [3.104, 1.162, 9.726], [7.399, 4.626, 5.301], [4.439, 8.884, 5.364], [8.222, 4.952, 7.748], [5.248, 6.187, 5.267], [5.65, 1.236, 9.295], [1.017, 6.368, 7.743], [5.783, 4.693, 5.685], [9.318, 7.638, 8.371], [3.021, 7.124, 12.147], [10.382, 4.665, 11.442], [3.142, 9.588, 11.336], [3.265, 0.687, 11.258], [10.069, 0.555, 12.425], [8.778, 4.847, 6.202], [6.333, 9.898, 11.072], [7.301, 9.563, 6.741], [8.658, 9.953, 5.962], [2.128, 1.288, 12.272], [5.643, 7.665, 12.336], [10.303, 7.266, 7.127], [7.307, 1.911, 11.222], [10.142, 0.188, 8.057], [4.367, 7.405, 7.432], [8.023, 3.006, 10.222], [7.586, 9.566, 8.344], [0.325, 8.695, 6.473], [10.347, 1.604, 8.825], [0.586, 2.57, 6.198], [8.954, 4.132, 10.878], [6.732, 8.081, 6.338], [9.423, 9.394, 10.438], [4.73, 8.024, 9.928], [9.158, 9.446, 20.965], [5.659, 6.723, 21.164], [2.16, 8.197, 22.55], [1.531, 7.641, 18.018], [3.901, 1.801, 22.974], [0.406, 0.361, 21.444], [5.652, 4.194, 20.968], [0.406, 5.61, 21.451], [3.903, 8.417, 14.262], [5.661, 8.196, 22.554], [3.878, 5.372, 19.376], [7.736, 6.946, 15.389], [7.407, 0.359, 21.451], [7.088, 8.414, 18.25], [7.405, 1.799, 22.979], [9.071, 5.177, 17.171], [0.409, 9.492, 22.917], [2.157, 6.722, 21.162], [4.554, 5.744, 13.722], [8.998, 4.127, 18.856], [2.156, 1.473, 21.158], [7.14, 3.057, 18.704], [9.153, 2.946, 22.555], [2.397, 9.119, 18.846], [3.86, 0.302, 19.335], [9.526, 2.438, 17.972], [7.557, 1.527, 17.412], [9.433, 7.584, 18.018], [2.153, 2.945, 22.551], [7.412, 9.492, 22.927], [5.666, 0.561, 17.433], [0.676, 1.269, 15.503], [3.909, 7.053, 22.974], [4.175, 8.321, 18.612], [4.242, 3.249, 18.026], [5.642, 4.486, 18.782], [0.406, 1.073, 17.396], [7.64, 6.722, 17.314], [0.406, 1.798, 22.975], [3.907, 5.61, 21.449], [9.158, 6.723, 21.163], [3.759, 1.405, 17.435], [2.325, 4.186, 18.735], [9.156, 1.476, 21.162], [0.394, 6.324, 17.132], [0.377, 10.29, 19.19], [3.911, 9.495, 22.925], [0.41, 7.05, 22.978], [9.055, 10.517, 17.199], [8.997, 9.346, 18.816], [5.664, 9.443, 20.969], [5.657, 1.472, 21.165], [7.458, 5.554, 19.325], [9.16, 8.196, 22.552], [7.406, 5.608, 21.452], [0.4, 5.062, 19.228], [10.458, 5.93, 12.377], [3.906, 0.359, 21.448], [7.397, 4.241, 22.928], [2.163, 9.444, 20.964], [7.212, 2.474, 15.836], [5.653, 2.947, 22.553], [7.467, 0.187, 19.373], [2.267, 10.314, 17.191], [5.609, 9.605, 18.868], [9.148, 4.195, 20.97], [7.411, 7.049, 22.979], [2.154, 4.194, 20.968], [9.188, 6.732, 13.904], [0.399, 4.241, 22.925], [3.902, 4.244, 22.926], [1.887, 2.285, 18.171], [1.866, 3.508, 14.911], [10.657, 6.809, 15.248], [2.342, 10.171, 14.696], [1.838, 4.911, 16.991], [6.036, 5.467, 17.109], [6.485, 4.528, 14.836], [3.602, 1.517, 15.507], [3.466, 4.434, 11.954]]}, "run_times": ["melt and quench of 2 cells with the learned potential PET-MAD, 64 runs (152 atoms): 2,760 to 8,044 s each on 4 vCPUs (AMD EPYC).", "r²SCAN relaxation, 127 runs (152 atoms): 263 to 1,882 s each on 16 vCPUs (AMD EPYC, Intel Xeon).", "HSE06 single point, 4 runs (152 atoms): 665 to 1,235 s each on 16 vCPUs (AMD EPYC, Intel Xeon)."]}